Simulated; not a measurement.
{"formula": "NH4NO3", "space_group": "P-42_1m", "property": "relaxed structure and formation energy", "method": {"name": "r²SCAN+rVV10", "program": "dft", "known_error": "On molecular and organic crystals with hydrogen in our tests, none with a Hubbard U, it put 14 formation energies 0.1 eV per atom below their measured enthalpies, and made volumes 5% too small, on average. Its competing phases and elements may have used any of our builds. Put on one zero, their energies agreed within 0.13 meV per atom in nine of ten, but about one magnetic run in fifty ended in another state."}, "notes": ["A learned potential took the relaxation's first steps, and DFT finished it. No distortion of lower symmetry was looked for, except any that an order of spins or orbitals brings, so the crystal may be unstable against one.", "The hull is built from a list of measured and predicted phases of these elements, in the same method. Most of those were relaxed by a learned potential and then loosely by DFT, which in a few left the potential's cell as it was.", "The formation energy leaves out zero-point energy, which matters with so much hydrogen, and in our tests those of compounds rich in N–H bonds lay 0.06 to 0.19 eV per atom below their measured enthalpies.", "The cohesive energy is relative to free atoms, and not to free molecules.", "A label such as N1 counts that element's sites, in the structure's order.", "The formation energy is relative to N₂ molecules, H₂ molecules and O₂ molecules.", "In a crystal of molecules, the gap in r²SCAN+rVV10 was typically 35 to 45% narrower than by G₀W₀ in our tests."], "values": {"formation_energy_eV_per_atom": -0.566, "energy_above_hull_meV_per_atom": 209, "cohesive_energy_eV_per_atom": 3.62, "band_gap_eV": 3.67, "gap_is_direct": false, "least_direct_gap_eV": 4.07, "density_g_per_cm3": 1.82, "volume_Å3_per_atom": 8.12, "magnetic_order": "none", "dimensions_of_bonding": 0, "is_polar": false, "nearest_neighbours_Å": {"N–H": 1.03, "N–O": 1.24}, "neighbours": {"N1": "4 H at 1.03 Å", "N2": "3 O (1 at 1.24 and 2 at 1.26 Å)", "H": "1 N at 1.03 Å, facing 1 O at 1.90 Å (N–H···O 163°)", "O1": "1 N at 1.24 Å", "O2": "1 N at 1.26 Å"}, "lowest_mixture_of_other_formulas": [{"formula": "(H3O)NO3·2H2O", "space_group": "P2_12_12_1", "share_of_atoms": 0.622, "formation_energy_eV_per_atom": -0.889, "structure_is_from": "the Materials Project"}, {"formula": "H2O", "space_group": "R-3", "share_of_atoms": 0.2, "formation_energy_eV_per_atom": -1.067, "structure_is_from": "the Materials Project"}, {"formula": "N2", "space_group": "P4_2/mnm", "share_of_atoms": 0.178, "formation_energy_eV_per_atom": -0.047, "structure_is_from": "the Materials Project"}], "energy_above_that_mixture_meV_per_atom": 209}, "measured": ["Measured on NH4NO3 (solid, Pmmn): cohesive energy 2929.1 kJ/mol, or 3.3731 eV per atom (enthalpy of atomisation at 298.15 K).", "Measured on NH4NO3 (solid, Pmmn): cohesive energy 2929.1 kJ/mol (enthalpy of atomisation at 298.15 K).", "Measured on NH4NO3 (solid, Pmmn): cohesive energy 2929.1 kJ/mol (enthalpy of atomisation at 298 K).", "Measured: density 1.666 g/cm³ (δ, rhombohedral or tetragonal, phase stable 84.2-125.2 C, measurement temperature uncertain).", "Measured: formation enthalpy -363 kJ/mol (II, 291 K).", "Measured on N2H4O3 (P42): volume 8.65 Å³/atom (123 K, diffraction)."], "structure": {"cell": {"a": 5.568, "c": 4.716}, "sites": [["N", "2a", 0, 0, 0], ["N", "2c", 0, 0.5, 0.4553], ["H", "8f", 0.0256, 0.1482, 0.8737], ["O", "2c", 0, 0.5, 0.1923], ["O", "4e", 0.3615, 0.8615, 0.4121]], "relaxed_in": "r²SCAN+rVV10", "before_relaxation": {"source": "a calculated one from the Materials Project", "space_group": "P-42_1m", "cell": {"a": 5.766, "c": 4.936}, "sites": [["N", "2a", 0, 0, 0], ["N", "2c", 0, 0.5, 0.4782], ["H", "8f", 0.019, 0.1448, 0.8787], ["O", "2c", 0, 0.5, 0.2231], ["O", "4e", 0.3642, 0.8642, 0.3933]]}}, "notes_on_the_results": {"notes": ["The strongest bonds, judged by their lengths, form separate NH₄ and NO₃ groups, and the shortest contact between those is H–O at 1.90 Å. Between atoms other than H it is N–O at 2.85 Å.", "Another structure of this formula, one from the Materials Project in space group P1, made of separate H₂O and N₂O groups, lies 97 meV per atom below the crystal. That structure has a formation energy of −0.663 eV per atom and 9.9 Å³ per atom, and is listed with 36 atoms in its primitive cell. On its own mesh of k-points, that structure's gap is 5.1 eV in r²SCAN+rVV10.", "No moments survive from a start with parallel spins.", "The band gap is indirect, from A to M. The least direct gap lies at Z."]}, "run_times": {"relaxation_and_ground_state": ["r²SCAN+rVV10 single point (18 atoms, 54 k-points, spin-polarised): 19 s on 4 vCPUs (Intel Xeon).", "r²SCAN+rVV10 relaxation (18 atoms, 54 k-points, 10 steps): 32 s on 4 vCPUs (Intel Xeon).", "r²SCAN+rVV10 relaxation (18 atoms, 250 k-points, 2 steps): 10 s on 16 vCPUs (Intel Xeon).", "r²SCAN+rVV10 single point with band energies (18 atoms, 72 k-points, bands at 62 k-points): 4 s on 16 vCPUs (AMD EPYC).", "r²SCAN+rVV10 single point with band energies (18 atoms, 72 k-points, bands at 33 k-points): 17 s on 4 vCPUs (Intel Xeon).", "Together these used 8.3 vCPU-minutes."]}}